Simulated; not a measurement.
{"material": "amorphous B₇₂N₁₆C₁₂ at 2.865 g/cm³", "family": "covalent amorphous films", "design": {"base": "B", "second": "C", "second_percent": 12, "third": "N", "third_percent": 16, "fourth": null, "fourth_percent": 0, "packing": 99}, "nominal_atomic_percent": {"B": 72.0, "C": 12.0, "N": 16.0}, "method": "One cell of this glass, which learned potentials quenched from the melt and DFT then relaxed. One cell's values scatter about the glass's. Springs hindered gas molecules from forming while it was hot, and where there is Si they also hinder any O from bonding to C or H. The density is an input. So fast a quench leaves far more dangling bonds than a real film has, and the composition may really crystallise or unmix. VASP then calculated the cells in r²SCAN+rVV10 at one k-point, without spin. A cell counts as relaxed if no force is over 0.15 eV/Å. A learned potential proposes how the ions follow a strain or a field, and directions in which it slides are pinned. That can leave one cell's modulus a fifth too high. The moduli are Voigt's averages, an upper bound. Neighbours are counted within 0.4 Å of the sum of their covalent radii but not across four-membered rings, and their means are over the atoms other than hydrogen. The mean bond length averages each kind of bond's median, and leaves out bonds to hydrogen. The formation energy is from the elements' crystals and molecules, whose runs had their own cutoff and k-meshes, with no correction. The electrons' responses are plain r²SCAN's. The spectrum is of independent electrons on a finer mesh, with the empty bands raised by HSE06's shift. The index is at 633 nm, from ε∞ in a finite field, with that spectrum's dispersion. A defect's absorption can pull a cell's index below √ε∞.", "check_against_measurements": {"summary": "Against measurements on deposited films, at their measured densities, this method's mean error, and its root-mean-square error in a change, were: Young's modulus 15% high and 31% (9 cases, and 4 with no value); index 31% high and 76% (10 cases, and 7 with no value); dielectric constant κ 4% low and 23% (13 cases, and 1 with no value). Over amorphous materials of all sorts, they were 1% high and 2% for 50 bond lengths, and 1% high and 13% for 53 coordination numbers. The index did no better than predicting no change. No formation energy or thermal conductivity was compared.", "properties": {"Young's modulus": {"bar": "missed, with an error in a change of 31%, against a bar of 22% and 143% for predicting no change", "least_change_taken_as_resolved": "37%"}, "dielectric constant κ": {"bar": "missed, with an error in a change of 23%, against a bar of 15% and 40% for predicting no change", "least_change_taken_as_resolved": "27%"}, "mean bond length": {"bar": "missed, with an error in a change of 2.7% among films, against a bar of 2% and 22% for predicting no change", "least_change_taken_as_resolved": "4%"}, "mean coordination number": {"bar": "missed, with an error in a change of 13% (15% among films), against a bar of 10% and 69% for predicting no change", "least_change_taken_as_resolved": "17%"}}, "failed": {"refractive index": "an error in a change of 76%, against a bar of 3.5% and 18% for predicting no change"}}, "atoms_in_the_cell": {"B": 72, "C": 12, "N": 16}, "density_g_per_cm3": 2.865, "youngs_modulus_gpa": 481.008, "mean_coordination": 4.94, "mean_bond_length_angstrom": 1.685, "formation_energy_ev_per_atom": -0.037, "pressure_gpa": 10.048, "bulk_modulus_gpa": 282.387, "shear_modulus_gpa": 197.766, "hse06_gap_between_levels_at_gamma_ev": 0.351, "failures": ["It gave no response to a field. The electrons didn't reach self-consistency."], "structure_from_the_learned_potential": {"cubic_cell_side_angstrom": 8.727, "positions_angstrom": {"B": [[7.908, 3.929, 8.572], [4.799, 1.192, 8.06], [7.96, 7.102, 1.76], [6.159, 0.073, 6.073], [2.119, 3.411, 2.595], [8.121, 3.0, 3.602], [6.462, 4.677, 0.55], [4.992, 4.02, 8.46], [2.373, 4.385, 4.516], [0.335, 8.009, 6.097], [6.945, 1.442, 5.817], [2.355, 2.471, 3.906], [7.62, 1.338, 0.557], [4.972, 4.104, 2.776], [0.848, 2.259, 6.177], [1.905, 8.366, 2.893], [4.845, 7.753, 3.965], [2.664, 5.157, 8.457], [0.833, 6.331, 3.825], [0.759, 0.766, 6.935], [6.584, 2.874, 2.647], [5.155, 6.946, 2.469], [6.811, 5.365, 4.67], [5.085, 7.464, 6.314], [2.186, 0.556, 7.953], [0.714, 2.387, 2.906], [3.816, 2.635, 2.894], [5.772, 5.029, 5.971], [2.736, 3.045, 5.582], [4.561, 5.111, 7.151], [8.112, 1.899, 6.974], [4.033, 0.336, 1.654], [7.109, 5.956, 8.076], [3.707, 1.492, 6.187], [7.588, 4.853, 3.1], [7.238, 4.253, 6.112], [4.403, 8.271, 8.725], [2.758, 7.398, 0.704], [1.678, 0.847, 0.753], [8.139, 0.022, 3.876], [5.922, 2.572, 8.041], [3.412, 4.414, 1.9], [2.868, 2.771, 1.135], [5.25, 1.909, 0.836], [2.819, 6.103, 1.939], [4.474, 6.739, 0.998], [2.697, 2.814, 8.074], [6.45, 0.572, 2.696], [0.504, 5.532, 6.497], [5.144, 2.857, 3.974], [8.274, 4.302, 4.671], [5.344, 5.73, 8.604], [2.549, 0.762, 4.111], [0.278, 0.224, 2.377], [5.431, 3.575, 6.744], [3.4, 6.698, 4.258], [0.611, 6.876, 8.43], [2.073, 4.594, 6.301], [0.692, 5.189, 1.393], [1.069, 2.799, 1.267], [4.91, 4.697, 4.401], [1.448, 0.627, 5.453], [5.434, 1.766, 6.501], [5.92, 5.551, 3.102], [0.912, 0.896, 3.812], [8.016, 2.762, 5.406], [7.123, 6.942, 4.852], [5.762, 8.445, 7.764], [6.883, 1.856, 4.102], [4.485, 2.805, 5.522], [7.779, 0.21, 6.931], [2.686, 7.001, 6.877]], "C": [[1.787, 3.237, 6.903], [7.25, 8.627, 8.417], [3.122, 0.309, 5.41], [0.337, 1.374, 1.327], [6.399, 4.4, 2.067], [1.685, 6.065, 0.558], [5.694, 6.219, 7.059], [8.646, 5.882, 2.539], [3.477, 3.94, 0.263], [7.876, 7.252, 0.17], [0.925, 5.114, 4.955], [3.535, 7.618, 5.684]], "N": [[4.004, 1.887, 1.624], [0.352, 3.945, 0.721], [5.087, 8.563, 2.764], [3.078, 5.498, 7.072], [3.363, 1.565, 7.645], [1.017, 6.894, 6.956], [2.194, 6.899, 3.295], [6.479, 1.707, 1.639], [2.568, 8.653, 1.597], [3.541, 5.251, 4.412], [7.61, 8.316, 2.538], [2.98, 7.954, 8.059], [8.451, 7.542, 4.722], [5.924, 7.79, 5.003], [7.45, 2.487, 8.207], [8.025, 4.961, 7.199]]}}, "structure_relaxed_by_dft": {"cubic_cell_side_angstrom": 8.727, "positions_angstrom": {"B": [[7.935, 3.957, 8.591], [4.756, 1.231, 8.068], [7.955, 7.08, 1.759], [6.183, 0.099, 6.044], [2.134, 3.442, 2.694], [8.121, 2.998, 3.619], [6.453, 4.648, 0.561], [4.925, 4.028, 8.452], [2.36, 4.367, 4.368], [0.313, 8.015, 6.097], [6.934, 1.494, 5.829], [2.217, 2.344, 3.91], [7.627, 1.375, 0.565], [4.945, 4.134, 2.732], [0.868, 2.285, 6.155], [1.923, 8.352, 2.889], [4.877, 7.747, 3.947], [2.615, 5.139, 8.455], [0.842, 6.325, 3.805], [0.806, 0.748, 6.884], [6.538, 2.835, 2.704], [5.125, 6.887, 2.517], [6.799, 5.352, 4.693], [5.09, 7.46, 6.327], [2.137, 0.575, 7.95], [0.68, 2.37, 2.865], [3.747, 2.307, 3.094], [5.776, 4.988, 6.01], [2.717, 2.997, 5.555], [4.538, 5.149, 7.162], [8.094, 1.966, 6.945], [4.047, 0.275, 1.603], [7.104, 5.959, 8.072], [3.695, 1.465, 6.194], [7.594, 4.828, 3.101], [7.293, 4.282, 6.093], [4.395, 8.286, 8.661], [2.666, 7.39, 0.691], [1.706, 0.924, 0.752], [8.09, 0.043, 3.887], [5.901, 2.617, 8.088], [3.432, 4.467, 1.92], [2.872, 2.782, 1.209], [5.215, 1.84, 0.912], [2.782, 6.107, 1.941], [4.45, 6.737, 1.016], [2.686, 2.837, 8.055], [6.472, 0.534, 2.649], [0.491, 5.585, 6.471], [5.1, 2.837, 3.94], [8.291, 4.314, 4.664], [5.318, 5.743, 8.636], [2.658, 0.697, 4.048], [0.295, 0.268, 2.411], [5.284, 3.595, 6.767], [3.44, 6.687, 4.241], [0.595, 6.894, 8.421], [2.134, 4.59, 6.2], [0.697, 5.204, 1.402], [1.102, 2.815, 1.263], [4.931, 4.651, 4.361], [1.527, 0.63, 5.427], [5.43, 1.815, 6.541], [5.945, 5.521, 3.121], [0.996, 0.877, 3.819], [8.009, 2.785, 5.411], [7.135, 6.927, 4.856], [5.76, 8.493, 7.749], [6.883, 1.838, 4.119], [4.462, 2.791, 5.51], [7.83, 0.223, 6.935], [2.676, 7.004, 6.879]], "C": [[1.776, 3.29, 6.887], [7.263, 8.666, 8.409], [3.16, 0.282, 5.395], [0.339, 1.409, 1.345], [6.404, 4.354, 2.081], [1.664, 6.09, 0.552], [5.725, 6.211, 7.073], [8.641, 5.864, 2.549], [3.426, 3.931, 0.273], [7.867, 7.252, 0.173], [0.937, 5.131, 4.967], [3.536, 7.568, 5.679]], "N": [[3.977, 1.851, 1.687], [0.407, 3.964, 0.692], [5.111, 8.56, 2.748], [3.057, 5.503, 7.07], [3.33, 1.57, 7.65], [1.02, 6.896, 6.956], [2.208, 6.88, 3.276], [6.481, 1.693, 1.645], [2.564, 8.649, 1.577], [3.579, 5.224, 4.422], [7.641, 8.316, 2.529], [2.972, 7.95, 8.064], [8.455, 7.564, 4.721], [5.923, 7.788, 5.02], [7.451, 2.531, 8.209], [8.065, 4.992, 7.193]]}}, "run_times": ["melt and quenches on learned NEPs in LAMMPS, and an anneal on PET-MAD-S 1.6, 6 runs (100 atoms): 4,735 to 6,529 s each on 4 vCPUs (AMD EPYC).", "r²SCAN+rVV10 relaxation in VASP, 6 runs (100 atoms): 410 to 788 s each on 16 vCPUs (AMD EPYC, Intel Xeon).", "r²SCAN response to a field in VASP, 3 runs (100 atoms): 502 to 884 s each on 16 vCPUs (AMD EPYC, Intel Xeon).", "r²SCAN+rVV10 force constants in VASP, 3 runs (100 atoms): 378 to 460 s each on 16 vCPUs (AMD EPYC, Intel Xeon).", "r²SCAN+rVV10 elastic constants in VASP, 6 runs (100 atoms): 455 to 1,222 s each on 16 vCPUs (AMD EPYC, Intel Xeon).", "HSE06 levels in VASP, 4 runs (100 atoms): 39 to 64 s each on 16 vCPUs (AMD EPYC, Intel Xeon).", "r²SCAN optical spectrum in VASP, 4 runs (100 atoms): 203 to 248 s each on 16 vCPUs (AMD EPYC, Intel Xeon).", "r²SCAN response to a field in VASP, with no result: 2,645 s on 16 vCPUs (AMD EPYC)."]}